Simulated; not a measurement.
{"formula": "CaPd5P2", "space_group": "Immm", "property": "surface energy and work function", "of": {"face": "(0 1 1)", "terminations": ["Ca, with Pd at 0.82 Å beneath it as cut", "Pd, with P at 0.59 Å beneath it as cut"]}, "method": {"name": "r²SCAN on a slab", "program": "dft", "known_error": "In our r²SCAN tests, work functions were 0.2 eV too low on average and up to 0.7 (37 faces of 16 crystals), and five elements' mean surface energies within 21% of measurement; compounds' are untested."}, "notes": ["The surface stress is rough: in our test on one face of a metal, it went from 0.8 to 1.9 N/m with the mesh and the thickness.", "The cut breaks 8.5 Ca–P (3.11 Å), 8.5 Pd–P (2.29 Å) and 8.5 Pd–Pd (2.79 Å) bonds per nm², for the two new faces together.", "The slab's two sides differ, so its energy and stress are their means, and any pair of numbers is in the order of the terminations.", "The slab is bare and stoichiometric. A learned potential (PET-OMat) chose its cut and starting positions, from which r²SCAN relaxed it, with its middle held. A reconstruction may have been missed, and no other thickness was tried."], "values": {"mean_surface_energy_J_per_m2": 1.3, "work_function_eV": [2.98, 4.5], "mean_tensile_surface_stress_averaged_over_directions_N_per_m": 1.8, "outer_atoms_move_out_from_slab_middle_A": [{"Ca": -0.44}, {"Pd": -0.07}]}, "structure": {"cell": {"a": 4.043, "b": 6.951, "c": 9.356}, "sites": [["Ca", "2a", 0, 0, 0], ["Pd", "2d", 0.5, 0, 0.5], ["Pd", "8l", 0, 0.198, 0.3452], ["P", "4j", 0.5, 0, 0.2525]], "relaxed_in": "r²SCAN", "starting_structure": "a calculated one from the Open Quantum Materials Database", "slab": {"atoms": 24, "thickness_A": 16.7, "surface_cell": {"a": 4.04, "b": 6.17, "gamma": 70.9}}}, "ground_state": {"method": "r²SCAN", "program": "dft", "energy_above_hull_meV_per_atom": 47, "magnetic_order": "none"}, "notes_on_the_results": {"notes": ["Another cut of this face gives 1.27 J/m²."]}, "run_times": {"this_property": ["The learned potential PET-OMat, first guess at the structure, which DFT may not use (8 atoms): 12 s on 4 vCPUs (AMD EPYC).", "The learned potential PET-OMat, screening and relaxations of candidate slabs, 3 runs (at most 112 atoms): from 51 s (1 face) to 4.8 min (12 faces) on 16 vCPUs, summing to 6.7 min.", "r²SCAN relaxation in a fixed cell, 5 runs (cell with vacuum): from 63 s (48 atoms, 30 k-points, 5 steps) to 2.5 min (48 atoms, 30 k-points, 11 steps) on 16 vCPUs, summing to 7.2 min.", "r²SCAN single point, 9 runs: from 12 s (8 atoms, 1,568 k-points) to 78 s (48 atoms, 63 k-points, cell with vacuum) on 16 vCPUs, summing to 6.5 min.", "r²SCAN single point (8 atoms, 1,728 k-points): 78 s on 4 vCPUs (Intel Xeon 6975P-C).", "Together these used 5.5 vCPU-hours.", "These runs were for 5 cuts of its faces together."]}}